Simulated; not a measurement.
{"formula": "AlN", "space_group": "F-43m", "property": "relaxed structure and ground state", "method": {"name": "AM05", "program": "VASP 6.6.1", "in_general": "The crystal is relaxed with density functional theory in VASP, a plane-wave PAW code, using AM05, a GGA functional, with spin. DFT starts from a learned potential's guess (PET-MAD or PET-OMat) where that lies near the starting structure, and from the starting structure too where the guess goes far. A few collinear magnetic orders are tried wherever a moment survives, and the relaxation keeps the starting symmetry unless such an order lowers it. All this is at 0 K, for perfectly ordered crystals, without zero-point energy, spin–orbit coupling, a Hubbard U or long-range dispersion forces. VASP gives the energies, forces and stresses, and our own optimiser moves the atoms and the cell, with the stress corrected for the finite cutoff.", "caveats": ["H₂ and N₂ may have been run in smaller boxes in this functional, which moves their energies by about 4 and 3 meV per atom."]}, "structure": {"cell": {"a": 4.379}, "sites": [["Al", "4a", 0, 0, 0], ["N", "4c", 0.25, 0.25, 0.25]], "relaxed_in": "AM05", "starting_structure": "a calculated one from the Materials Cloud three-dimensional crystals database, as copied in the data set Massive Atomic Diversity", "before_relaxation": {"space_group": "F-43m", "cell": {"a": 4.378}, "sites": [["Al", "4a", 0, 0, 0], ["N", "4c", 0.25, 0.25, 0.25]]}}, "values": {"volume_Å3_per_atom": 10.49, "density_g_per_cm3": 3.24, "formation_energy_eV_per_atom": -1.334, "band_gap_eV": 3.19, "least_direct_gap_eV": 4.12, "magnetic_order": "none"}, "notes_on_the_results": {"notes": ["Relaxed AlN: space group F-43m, 2 atoms in the primitive cell, 10.49 Å³ per atom, 3.24 g/cm³", "Neighbours: Al has 4 N at 1.90 Å [AlN₄ tetrahedron]. N has 4 Al at 1.90 Å. The shortest Al–Al distance is 3.10 Å.", "Formation energy: −1.334 eV per atom, from fcc Al (space group Fm-3m) and N₂ molecules.", "Magnetism: no moments survive from a start with parallel spins.", "Band gap (AM05): 3.19 eV, indirect, from Γ to X. The least direct gap is 4.12 eV, at Γ."]}, "run_times": {"this_calculation": ["VASP, AM05 single point, 2 runs (2 atoms): 6 s (6×6×6 k-mesh, spin-polarised, light settings) and 6 s (10×10×10 k-mesh) on 16 vCPUs (AMD EPYC).", "The learned potential PET-OMat, finite-difference Hessian to precondition DFT's relaxation (2 atoms): 7 s on 4 vCPUs (AMD EPYC).", "VASP, AM05 relaxation (2 atoms, 6×6×6 k-mesh, 3 steps): 15 s on 16 vCPUs (AMD EPYC).", "VASP, AM05 single point with band energies (2 atoms, 432 k-points, bands at 120 k-points): 11 s on 16 vCPUs (Intel Xeon).", "Together these used 11 vCPU-minutes."]}}